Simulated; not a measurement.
{"material": "amorphous SiO₂/largely crystalline HfO₂ with an oxide layer of 50% La and 50% Pa", "family": "dipole layers between amorphous silica and largely crystalline hafnia", "design": {"dopant": "La", "codopant": "Pa", "share": 50}, "added_cations_1e14_per_cm2": {"La": 3.63, "Pa": 3.63}, "method": "Learned potentials made this structure. NEP89 quenched the two films, and PET-MAD relaxed them, and then, with every mass set to 25 u, melted the middle of the stack at 5000 K, held it at 3200 K for 4.5 ps, cooled it to 1400 K in 9 ps and then to 100 K, and relaxed it. r²SCAN at 500 eV (PAW, Γ point, dipole correction) then relaxed it for up to 12 steps, towards 0.12 eV/Å. Atoms tagged 0 stayed where the potentials put them, and those tagged 2 moved as one body. The undoped stacks' and crystalline oxides' values were calculated beforehand in the DFT code, with the same PAW files. A threshold shift is the vacuum step of a blank, which is the same stack with a layer of HfO₂, less this stack's.", "check_against_measurements": "This method missed its check: for six elements, differences between mean shifts were 0.32 V off, where 0.25 was allowed and predicting no change gives 0.44. That supports a large change's direction, and not its size. The other quantities are unchecked. No measured shift was compared for Pa.", "limits": "There is no silicon channel, gate metal or fixed charge, and the layer was put at the interface by hand. The potentials have no explicit long-range electrostatics. PET-MAD's energies favour large dipoles more than r²SCAN's do, so it probably exaggerates differences between layers. The slab's free faces can set its gap. The melt's height is fixed by an assumed volume for each oxide, which the added thickness mostly repeats.", "note": "This is one small glass. Its step scatters from glass to glass by 0.6 to 1.2 V, depending on the layer, so only the mean of many is a prediction. A state's shares are as the DFT code divides it among the atoms, and another division would give other shares.", "zero_of_the_shifts": "The blank only adds HfO₂ to HfO₂, which should shift nothing, yet its vacuum step lies 0.26 ± 0.05 V from that of the stack with no layer, for an unknown cause. So the zero of these shifts is unsure by about that much, and those from the blank were mostly more negative than the measured ones.", "threshold_shift_of_all_cells_V": {"mean": -0.387, "standard_error": 0.07, "cells": 128, "mean_from_the_stack_with_no_layer": -0.122}, "r2SCAN": {"vacuum_step_hafnia_less_silica_eV": -2.69, "slab_gap_eV": 2.872, "highest_filled_state_shares": {"O": 0.94, "Si": 0.02, "Hf": 0.01, "La": 0.01, "Pa": 0.03}, "lowest_empty_state_shares": {"O": 0.09, "Si": 0.0, "Hf": 0.0, "La": 0.0, "Pa": 0.9}, "threshold_shift_V": 1.015, "largest_force_left_eV_per_angstrom": 0.737, "dopants": {"La": {"effective_coordination_number": 5.4, "oxygen_bond_angstrom": 2.431, "share_of_its_oxygens_on_Si": 0.48, "share_of_its_oxygens_on_Hf": 0.52}, "Pa": {"effective_coordination_number": 4.64, "oxygen_bond_angstrom": 2.128, "share_of_its_oxygens_on_Si": 0.32, "share_of_its_oxygens_on_Hf": 0.58}}, "Si_O_Si_bridges": 40, "oxygens_on_one_Si": 16, "O_O_bonds": 0}, "structure_from_the_learned_potentials": {"cell_angstrom": [10.5, 10.5, 30.0], "elements": "O O O Si O O O Si Si Si O O O O Si O O O O O O O O O O Si Si O O O Si Si O Si O O Si O O O Si Si Si O Si O O Si O O O O O O O O Si O Si O O Si Si O Si O Si Si O Si O O O Hf O O Hf O O Hf O O O Hf O O Hf Hf Hf O O Hf Hf O O O Hf Hf O O O O O O O Hf O Hf Hf Hf O O O O O O O Hf O O Hf O O Hf O Hf O O O Hf Hf O Hf O O O O O O O O Hf Hf O O O La O O O O O O Pa Pa Pa Pa O O O O O O La O O La La", "tags": "100111011010110110000010100110101110001000001010011100100010110000110111221221111112122221112211212222122111121212221111221121111111212112222121111111111111111111111111", "positions_angstrom": [[7.016, 10.264, 9.971], [8.244, 7.063, 5.405], [1.873, 1.411, 7.224], [9.452, 5.545, 12.796], [9.6, 4.489, 18.277], [2.313, 6.31, 10.428], [1.326, 9.439, 7.493], [7.099, 6.336, 11.12], [9.75, 2.613, 9.87], [7.905, 9.722, 8.7], [1.391, 4.301, 14.844], [9.821, 8.393, 6.683], [7.466, 7.866, 11.344], [3.565, 2.721, 20.005], [4.308, 3.884, 6.613], [4.416, 3.897, 17.493], [1.951, 0.446, 12.096], [9.495, 9.501, 9.03], [7.973, 9.884, 5.49], [5.726, 4.216, 5.89], [7.394, 2.097, 5.757], [3.8, 10.243, 7.718], [5.997, 2.547, 9.962], [7.485, 3.846, 7.806], [7.412, 5.864, 9.583], [7.238, 3.66, 6.194], [0.405, 1.994, 6.973], [3.762, 0.883, 14.406], [10.481, 6.218, 11.735], [1.698, 5.361, 7.96], [0.157, 3.384, 14.348], [2.68, 9.256, 8.341], [7.972, 5.449, 12.183], [2.414, 9.536, 11.507], [3.866, 3.877, 10.872], [7.784, 0.582, 7.82], [1.443, 4.853, 6.43], [3.001, 4.612, 5.919], [0.373, 2.262, 10.995], [8.394, 4.509, 5.415], [8.338, 4.94, 8.664], [3.43, 1.327, 7.614], [1.965, 6.646, 8.899], [0.536, 7.417, 8.956], [4.444, 8.684, 13.559], [4.382, 4.26, 8.217], [9.399, 4.189, 9.663], [0.031, 8.687, 8.086], [7.431, 8.528, 7.662], [3.852, 9.071, 12.1], [9.614, 3.326, 15.607], [5.39, 3.249, 13.217], [0.649, 3.451, 6.337], [0.347, 5.81, 5.626], [9.85, 0.15, 12.359], [4.195, 2.248, 6.526], [9.213, 5.822, 5.941], [9.158, 5.789, 7.568], [0.522, 1.223, 12.277], [9.852, 1.128, 6.093], [1.36, 8.365, 11.964], [5.784, 3.658, 16.55], [8.248, 0.815, 6.266], [3.086, 7.684, 8.28], [8.273, 8.459, 6.246], [10.147, 2.132, 8.369], [1.498, 6.74, 11.767], [4.545, 3.241, 9.568], [3.798, 1.894, 9.086], [6.928, 1.353, 10.568], [2.455, 9.623, 9.899], [8.436, 1.865, 10.377], [9.196, 0.985, 22.319], [5.272, 9.822, 23.02], [6.35, 4.974, 15.836], [3.999, 2.679, 24.218], [5.472, 6.142, 22.707], [1.241, 9.635, 20.684], [9.494, 7.832, 21.86], [2.266, 4.132, 20.597], [1.195, 2.436, 20.907], [2.07, 6.231, 21.052], [6.172, 2.48, 20.567], [2.892, 7.705, 23.964], [7.492, 5.871, 19.391], [1.104, 4.355, 22.524], [5.366, 2.609, 22.677], [7.826, 0.942, 23.856], [0.434, 6.352, 22.507], [9.182, 9.868, 20.317], [3.294, 8.709, 14.748], [5.226, 9.447, 18.914], [2.652, 4.358, 23.827], [3.453, 9.66, 24.412], [8.959, 3.738, 22.033], [7.148, 6.844, 21.72], [0.034, 2.553, 22.784], [0.131, 9.453, 18.814], [6.071, 8.091, 23.509], [6.92, 5.93, 24.205], [3.858, 4.262, 22.182], [6.386, 4.328, 22.3], [0.679, 1.961, 13.743], [8.786, 9.464, 23.818], [1.198, 8.3, 23.054], [7.888, 7.76, 20.001], [1.212, 0.719, 18.661], [2.862, 8.006, 20.373], [8.554, 4.327, 20.002], [8.047, 7.564, 23.379], [6.802, 3.279, 17.789], [9.195, 2.612, 24.337], [6.508, 0.658, 18.701], [1.521, 2.688, 24.39], [1.622, 6.114, 24.268], [1.176, 0.696, 22.849], [10.169, 5.503, 20.566], [5.261, 2.357, 18.827], [3.965, 4.844, 15.017], [1.919, 4.634, 18.664], [10.283, 9.792, 22.256], [3.926, 7.732, 22.306], [3.802, 9.817, 20.421], [2.52, 0.899, 20.12], [6.21, 10.499, 24.595], [5.7, 1.355, 13.984], [3.93, 0.769, 18.409], [8.781, 2.262, 19.648], [9.535, 7.666, 18.763], [0.481, 6.134, 18.693], [7.606, 0.806, 20.394], [6.534, 9.366, 20.757], [7.958, 4.256, 23.703], [4.393, 7.599, 19.244], [6.489, 0.881, 22.291], [9.042, 8.875, 15.226], [4.89, 9.31, 16.874], [6.72, 2.695, 24.186], [9.35, 5.988, 23.715], [3.876, 0.883, 22.342], [4.077, 5.97, 24.226], [2.59, 4.372, 16.435], [2.751, 1.079, 23.988], [7.023, 8.542, 18.342], [1.383, 9.622, 16.485], [0.347, 6.23, 16.713], [8.039, 9.477, 12.772], [2.106, 2.343, 16.589], [9.261, 10.452, 17.617], [9.539, 6.373, 14.192], [5.719, 9.63, 13.892], [2.37, 6.202, 13.006], [6.625, 1.031, 12.129], [3.002, 0.351, 16.196], [4.299, 4.91, 12.781], [7.595, 9.651, 16.384], [4.873, 6.952, 16.033], [9.888, 4.023, 13.078], [3.005, 6.526, 16.622], [7.414, 0.668, 14.963], [1.567, 7.899, 18.811], [5.451, 2.27, 15.81], [5.562, 5.932, 11.432], [1.026, 7.672, 15.061], [4.971, 7.13, 13.78], [6.824, 7.479, 15.907], [8.587, 5.578, 16.249], [10.104, 2.205, 17.605]]}, "structure_after_r2SCAN": {"cell_angstrom": [10.5, 10.5, 30.0], "elements": "O O O Si O O O Si Si Si O O O O Si O O O O O O O O O O Si Si O O O Si Si O Si O O Si O O O Si Si Si O Si O O Si O O O O O O O O Si O Si O O Si Si O Si O Si Si O Si O O O Hf O O Hf O O Hf O O O Hf O O Hf Hf Hf O O Hf Hf O O O Hf Hf O O O O O O O Hf O Hf Hf Hf O O O O O O O Hf O O Hf O O Hf O Hf O O O Hf Hf O Hf O O O O O O O O Hf Hf O O O La O O O O O O Pa Pa Pa Pa O O O O O O La O O La La", "tags": "100111011010110110000010100110101110001000001010011100100010110000110111221221111112122221112211212222122111121212221111221121111111212112222121111111111111111111111111", "positions_angstrom": [[7.03, 10.295, 9.983], [8.244, 7.063, 5.405], [1.873, 1.411, 7.224], [9.445, 5.584, 12.672], [9.682, 4.682, 18.126], [2.352, 6.325, 10.423], [1.326, 9.439, 7.493], [7.117, 6.42, 11.037], [9.788, 2.656, 9.849], [7.905, 9.722, 8.7], [1.242, 4.448, 14.934], [9.821, 8.393, 6.683], [7.673, 7.91, 11.152], [3.763, 2.889, 19.903], [4.308, 3.884, 6.613], [4.54, 3.652, 17.215], [1.964, 0.464, 12.106], [9.495, 9.501, 9.03], [7.973, 9.884, 5.49], [5.726, 4.216, 5.89], [7.394, 2.097, 5.757], [3.8, 10.243, 7.718], [6.027, 2.57, 9.884], [7.485, 3.846, 7.806], [7.328, 5.824, 9.538], [7.238, 3.66, 6.194], [0.405, 1.994, 6.973], [4.186, 1.367, 14.951], [10.495, 6.176, 11.596], [1.698, 5.361, 7.96], [0.124, 3.448, 14.309], [2.68, 9.256, 8.341], [7.954, 5.489, 12.096], [2.367, 9.545, 11.477], [3.92, 3.94, 10.812], [7.784, 0.582, 7.82], [1.443, 4.853, 6.43], [3.001, 4.612, 5.919], [0.43, 2.327, 10.968], [8.394, 4.509, 5.415], [8.338, 4.94, 8.664], [3.43, 1.327, 7.614], [1.965, 6.646, 8.899], [0.536, 7.417, 8.956], [4.35, 8.955, 13.56], [4.382, 4.26, 8.217], [9.414, 4.227, 9.668], [0.031, 8.687, 8.086], [7.431, 8.528, 7.662], [3.801, 9.05, 12.037], [9.562, 3.295, 15.536], [5.5, 3.343, 12.966], [0.649, 3.451, 6.337], [0.347, 5.81, 5.626], [9.86, 0.241, 12.34], [4.195, 2.248, 6.526], [9.213, 5.822, 5.941], [9.158, 5.789, 7.568], [0.549, 1.286, 12.241], [9.852, 1.128, 6.093], [1.321, 8.361, 11.953], [6.039, 3.906, 16.535], [8.248, 0.815, 6.266], [3.086, 7.684, 8.28], [8.273, 8.459, 6.246], [10.147, 2.132, 8.369], [1.493, 6.733, 11.732], [4.564, 3.24, 9.523], [3.798, 1.894, 9.086], [6.975, 1.414, 10.499], [2.392, 9.649, 9.882], [8.484, 1.889, 10.341], [9.352, 1.153, 22.165], [5.428, 9.99, 22.866], [6.253, 5.462, 16.125], [4.154, 2.847, 24.064], [5.627, 6.31, 22.553], [1.478, 9.73, 20.536], [9.645, 8.009, 21.709], [2.417, 4.286, 20.447], [1.388, 2.583, 20.796], [2.254, 6.368, 20.943], [6.41, 2.677, 20.459], [3.048, 7.873, 23.81], [7.623, 6.094, 19.23], [1.26, 4.523, 22.37], [5.521, 2.777, 22.523], [7.981, 1.11, 23.701], [0.59, 6.519, 22.353], [9.405, 10.086, 20.197], [3.106, 9.304, 14.606], [5.418, 9.651, 18.867], [2.807, 4.526, 23.673], [3.608, 9.828, 24.258], [9.101, 3.901, 21.878], [7.307, 7.006, 21.57], [0.189, 2.721, 22.63], [0.426, 9.593, 18.619], [6.227, 8.258, 23.355], [7.076, 6.098, 24.051], [4.014, 4.43, 22.028], [6.542, 4.496, 22.146], [0.755, 2.087, 13.672], [8.942, 9.631, 23.664], [1.353, 8.468, 22.9], [8.07, 7.939, 19.865], [1.465, 0.902, 18.607], [3.038, 8.129, 20.226], [8.614, 4.498, 19.841], [8.202, 7.732, 23.225], [6.932, 3.652, 17.9], [9.35, 2.78, 24.183], [6.716, 0.846, 18.58], [1.676, 2.856, 24.235], [1.778, 6.281, 24.114], [1.332, 0.864, 22.695], [10.276, 5.674, 20.418], [5.445, 2.493, 18.757], [3.969, 4.484, 14.693], [2.01, 4.743, 18.522], [10.439, 9.96, 22.102], [4.081, 7.9, 22.152], [4.032, 9.916, 20.382], [2.743, 1.033, 20.076], [6.365, 10.667, 24.441], [5.968, 1.608, 13.947], [4.119, 0.882, 18.385], [8.978, 2.455, 19.542], [9.715, 7.897, 18.673], [0.575, 6.27, 18.544], [7.856, 0.986, 20.274], [6.726, 9.534, 20.628], [8.114, 4.424, 23.548], [4.556, 7.768, 19.002], [6.645, 1.049, 22.137], [9.464, 8.965, 15.218], [4.914, 9.457, 16.817], [6.875, 2.862, 24.031], [9.506, 6.156, 23.561], [4.031, 1.051, 22.187], [4.232, 6.138, 24.072], [2.758, 4.367, 16.209], [2.907, 1.246, 23.834], [7.148, 8.7, 18.209], [1.438, 9.635, 16.686], [0.308, 6.538, 16.609], [7.997, 9.578, 12.611], [2.081, 2.405, 16.486], [9.495, 10.666, 17.539], [9.558, 6.483, 14.021], [5.605, 9.931, 13.702], [2.323, 6.197, 12.995], [6.734, 1.146, 12.076], [2.996, 0.433, 16.246], [4.341, 4.962, 12.659], [7.986, 9.751, 16.315], [5.082, 7.311, 16.226], [9.844, 4.073, 13.042], [3.24, 6.456, 16.402], [7.614, 0.564, 14.772], [1.763, 7.941, 18.705], [6.464, 2.819, 15.472], [5.565, 6.233, 11.494], [1.075, 7.785, 14.876], [4.758, 7.436, 14.048], [7.026, 7.862, 15.699], [8.72, 5.685, 16.055], [10.358, 2.43, 17.563]]}, "run_times": ["melt and quench of 2 cells with the learned potential PET-MAD, 64 runs (168 atoms): 1,933 to 6,230 s each on 4 vCPUs (AMD EPYC, Intel Xeon).", "r²SCAN relaxation, 128 runs (168 atoms): 371 to 2,107 s each on 16 vCPUs (AMD EPYC, Intel Xeon).", "HSE06 single point, 4 runs (168 atoms): 621 to 896 s each on 16 vCPUs (AMD EPYC, Intel Xeon)."]}